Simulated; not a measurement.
{"formula": "CuGa2O4", "space_group": "Imma", "property": "surface energy and band edges", "of": {"face": "(1 0 1)", "terminations": ["Ga, with 4 O at 0.60 Å beneath it as cut", "Cu, with Ga at 0.67 Å beneath it as cut"]}, "method": {"name": "r²SCAN on a slab, with HSE06 for the band edges that are marked so", "program": "dft"}, "notes": ["The cut breaks 10.0 Cu–O (1.97 to 2.30 Å) and 6.7 Ga–O (1.86 to 1.87 Å) bonds per nm², for the two new faces together.", "The slab's two sides differ, so its energy and stress are their means, and any pair of numbers is in the order of the terminations.", "The slab is bare and stoichiometric. A learned potential (PET-OMat) chose its cut and starting positions, from which r²SCAN relaxed it, with its middle held.", "The remaining notes are on the crystal's structure and ground state.", "r²SCAN can choose the wrong magnetic order, or give one to a crystal that really has none."], "caution": "Some of these results are doubtful; see the notes after them.", "values": {"mean_surface_energy_J_per_m2": null, "ionisation_energy_eV": null, "electron_affinity_eV": null}, "structure": {"cell": {"a": 5.672, "b": 5.782, "c": 8.718}, "sites": [["Cu", "4c", 0.25, 0.25, 0.25], ["Ga", "4a", 0, 0, 0], ["Ga", "4e", 0, 0.25, 0.6403], ["O", "8h", 0, 0.0148, 0.2329], ["O", "8i", 0.2354, 0.25, 0.9866]], "relaxed_in": "r²SCAN", "starting_structure": "a calculated one from the Materials Project", "slab": {"atoms": 140, "thickness_A": 23.8, "surface_cell": {"a": 5.95, "b": 10.11, "gamma": 91.9}}}, "ground_state": {"method": "r²SCAN", "program": "dft", "energy_above_hull_meV_per_atom": 35, "magnetic_order": "antiferromagnetic"}, "notes_on_the_results": {"notes": ["The slab, or the cell that it's set against, may not have kept the crystal's state of spins and orbitals, since the slab has under a quarter of that cell's gap. So its figures are unreliable, and none is given as a value.", "The remaining notes are on the crystal's structure and ground state.", "Learned potentials relaxed some other structures of this formula and put them higher, and DFT didn't calculate them, so one may still be lower.", "Without a U, the gap in r²SCAN of a compound with moments on an open d shell can be several times too narrow."], "on_the_method": {"known_error": "None applies, since it gives no value."}}, "run_times": {"this_property": ["The learned potential PET-OMat, first guess at the structure, which DFT may not use (28 atoms): 9 s on 4 vCPUs (Intel Xeon).", "The learned potential PET-OMat, screening and relaxations of candidate slabs, 4 runs: from 2.7 min (at most 96 atoms, 1 face) to 9.1 min (at most 200 atoms, 7 faces) on 16 vCPUs, summing to 21 min.", "r²SCAN relaxation in a fixed cell, 8 runs (spin-polarised, cell with vacuum): from 70 s (84 atoms, 4 k-points, 6 steps) to 8.3 min (84 atoms, 28 k-points, 5 steps) on 16 vCPUs (AMD EPYC), summing to 37 min.", "r²SCAN relaxation in a fixed cell (140 atoms, 28 k-points, spin-polarised, cell with vacuum, 7 steps): 13 min on 32 vCPUs (AMD EPYC).", "r²SCAN single point, 17 runs (spin-polarised): from 19 s (28 atoms, 48 k-points) to 9.7 min (84 atoms, 60 k-points, cell with vacuum) on 16 vCPUs (AMD EPYC), summing to 48 min.", "r²SCAN single point, 2 runs (140 atoms, 60 k-points, spin-polarised, cell with vacuum): 6.3 to 22 min each on 32 vCPUs.", "r²SCAN single point with band energies, 4 runs (spin-polarised): from 8 s (28 atoms, 30 k-points, bands at 1 k-point) to 12 min (140 atoms, 15 k-points, bands at 22 k-points, cell with vacuum) on 16 vCPUs (AMD EPYC), summing to 36 min.", "r²SCAN single point with band energies (140 atoms, 60 k-points, bands at 22 k-points, spin-polarised, cell with vacuum): 24 min on 32 vCPUs (Intel Xeon).", "HSE06 single point with band energies (28 atoms, 30 k-points, bands at 2 k-points, spin-polarised): 83 s on 16 vCPUs (AMD EPYC).", "HSE06 single point, 4 runs (spin-polarised, cell with vacuum): from 4.3 min (84 atoms, 4 k-points) to 20 min (84 atoms, 8 k-points) on 16 vCPUs (AMD EPYC), summing to 47 min.", "Together these used 86 vCPU-hours.", "These runs were for 4 cuts of its faces together."]}}